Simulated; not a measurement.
{"formula": "Na3Pb2PaSe6", "space_group": "C2/m", "property": "orbital make-up of the electronic states", "method": {"name": "r²SCAN+rVV10, with Löwdin's projections of the states", "program": "our DFT code", "known_error": "In our tests on 61 crystals, our DFT code and VASP agreed within 0.05 eV on a centre and 1 point on a share nine times in ten, but another choice of orbitals often changes a share by 10 to 60% of itself, and typically moves a centre by 0.1 eV, or by 0.3 for an early metal's d and 0.7 for a metal's p."}, "notes": ["Our DFT code projects the states on free atoms' orbitals, made orthogonal by Löwdin's method, and our own script averages over energy, so counts and shares are approximate.", "A shell's centre is the mean energy of the middle 80% of its filled states, over all its element's atoms, and its marks are the means around their 10% and 90% points. Its count includes its share of the bonds, so a formally empty shell has one too.", "Energies are from the valence-band top, and states are counted down to −12 eV, or −17 for Pb 6s, Pb 6p, Pa 6d and Se 4p. A shell may have gaps between its marks, so its centre is a mean and needn't be a level. Weight in a distant band can pull a mark far out, and the centre too.", "In reality the 5f states of Pa are much changed by spin–orbit coupling and by correlation, which are left out, so their figures are only a rough guide.", "The shares of the highest filled and the lowest empty state are means over any states that are degenerate with them. Those within 0.3 eV can differ, since a flatter band nearby can outweigh that state.", "The rest of the states lies in shells that aren't named, such as most elements' outer s, or in no orbital, as between the atoms. Most metals' empty p shells aren't projected on, so their neighbours' counts and shares take in part of that weight.", "The d shell of Pa is wide enough to take in part of the neighbours' states, so its weight in the filled states can be too high.", "These states are calculated without spin–orbit coupling, which would split Pb 6p and Se 4p.", "The remaining notes are on the crystal's structure and ground state.", "Few compounds of Pa have been made, so a missing competing phase is likelier than usual.", "Without spin–orbit coupling, the gap in r²SCAN+rVV10 of a compound of Pb, Bi or Po can be far wider than the real one, as it is in PbTe and Bi₂Te₃.", "With spin–orbit coupling a gap in r²SCAN+rVV10 is usually too narrow, so it needn't be nearer the real one than the gap without."], "structure": {"cell": {"a": 7.422, "b": 12.858, "c": 7.206, "beta": 110.29}, "sites": [["Na", "2a", 0, 0, 0], ["Na", "4g", 0, 0.3254, 0], ["Pb", "4h", 0, 0.1653, 0.5], ["Pa", "2d", 0, 0.5, 0.5], ["Se", "4i", 0.2739, 0, 0.7377], ["Se", "8j", 0.234, 0.3462, 0.7405]], "relaxed_in": "r²SCAN+rVV10", "starting_structure": "a calculated one from the Alexandria database"}, "values": {"filled_shells": {"Pb 6s": {"electrons_per_atom": 1.9, "centre_eV": -6.67, "lower_mark_eV": -8.9, "upper_mark_eV": -0.7}, "Pb 6p": {"electrons_per_atom": 1.6, "centre_eV": null, "lower_mark_eV": null, "upper_mark_eV": -1.5}, "Pa 6d": {"electrons_per_atom": 2.8, "centre_eV": null, "lower_mark_eV": null, "upper_mark_eV": -1.0}, "Pa 5f": {"electrons_per_atom": 1.7, "centre_eV": -1.17, "lower_mark_eV": -2.7, "upper_mark_eV": -0.4}, "Se 4p": {"electrons_per_atom": 4.7, "centre_eV": -1.83, "lower_mark_eV": -3.4, "upper_mark_eV": -0.7}}, "shares_within_0.3_eV_of_the_valence_band_top_percent": {"Se 4p": 66, "Pb 6s": 16, "Pa 5f": 13, "Pa 6d": 3, "Pb 6p": 1, "the rest": 1}, "shares_within_0.3_eV_of_the_conduction_band_bottom_percent": {"Pa 5f": 93, "Se 4p": 3, "Pb 6p": 3, "the rest": 1}, "shares_of_the_highest_filled_state_percent": {"Se 4p": 63, "Pa 5f": 19, "Pb 6s": 17, "the rest": 1}, "shares_of_the_lowest_empty_state_percent": {"Pa 5f": 97, "Pb 6p": 2, "the rest": 1}}, "ground_state": {"method": "r²SCAN+rVV10", "program": "our DFT code", "energy_above_hull_meV_per_atom": 0, "magnetic_order": "none"}, "notes_on_the_results": {"notes": ["Part of Pb 6p lies far down, among the s bands, which pull its lower mark down to −11.5 eV, and can pull its centre too, which comes out at −3.54 eV, so neither is given as a value.", "Part of Pa 6d lies far down, among the s bands, which pull its lower mark down to −12.1 eV, and can pull its centre too, which comes out at −3.91 eV, so neither is given as a value."]}, "run_times": {"this_property": ["Our DFT code, r²SCAN+rVV10 single point with density of states (12 atoms, 4×4×4 k-mesh, 648-point k-mesh for the density of states): 37 s on 16 vCPUs (Intel Xeon)."]}}